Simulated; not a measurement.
{"formula": "P", "space_group": "Pm", "property": "refractive index and optical absorption", "method": {"name": "r²SCAN+rVV10 by independent particles, moved to HSE06's gap, without excitons, local fields, phonons or spin–orbit coupling", "program": "dft", "known_error": "In our tests on 54 crystals with direct gaps over 1.2 eV, it missed the refractive index measured below the gap by 3% on average, while Abbe numbers were about a quarter too high, and absorption near the edge was often only half the measured."}, "notes": ["Local fields would lower the index and the absorption most for light polarised perpendicular to its layers. In our tests on four layered semiconductors, that index less the one within the layers was 0.2 to 0.6 too high, so a large birefringence may be half the real one, and a small one many times too small or of the wrong sign.", "The onsets share the error of HSE06's gap. In our tests on 150 semiconductors to which it gave 1 to 4 eV, HSE06 missed the measured gap by 0.3 eV on average, and was up to about 1 eV too narrow in ionic ones.", "Coordinates of k are in the reciprocal axes of the conventional cell.", "The remaining notes are on the crystal's structure and ground state.", "The gap in r²SCAN+rVV10 is typically 20 to 30% too narrow, by our tests."], "values": {"refractive_index_at_long_wavelengths": 2.92, "electronic_permittivity": 8.54, "refractive_index_at_589_nm": 3.48, "refractive_index_at_589_nm_by_polarisation": {"along b": 2.71, "at 13° from c": 3.67, "at 27° from a": 3.94}, "birefringence_at_long_wavelengths": 0.614, "birefringence_at_589_nm": 1.226, "abbe_number": null, "onset_of_direct_absorption_at_1_per_μm_eV": 2.17, "onset_above_band_gap_eV": 0.48, "onset_of_direct_absorption_at_10_per_μm_eV": 2.63, "direct_absorption_at_589_nm_per_μm": 0, "efficiency_of_an_ideal_solar_cell_0.5_μm_thick_by_direct_absorption_percent": 14.0}, "measured": ["Measured on P (white, I-43m): refractive index 2.093 (at 657 nm).", "Measured on P (tetragonal red (red P-IV)): refractive index 2.72 (single crystal, in the basal plane).", "Measured on P (I-43m): refractive index 2.117 (at 589 nm, optically isotropic form).", "Measured on P (phase not stated): refractive index 2.72 (at 589 nm, in the basal plane, uniaxial form).", "Measured on P (white, I-43m): refractive index 2.144 (at 589 nm, 298 K).", "Measured on P (black phosphorus, Cmce): size of the birefringence 0.245 (at 520 nm)."], "structure": {"cell": {"a": 5.585, "b": 7.289, "c": 6.255, "beta": 104.17}, "sites": [["P", "1a", 0, 0, 0], ["P", "1a", 0.3861, 0, 0.208], ["P", "2c", 0.0705, 0.2347, 0.7938], ["P", "2c", 0.4468, 0.1546, 0.7661], ["P", "2c", 0.4698, 0.2365, 0.4317], ["P", "2c", 0.8625, 0.1571, 0.4599]], "relaxed_in": "r²SCAN+rVV10", "starting_structure": "a calculated one from the Alexandria database"}, "ground_state": {"method": "r²SCAN+rVV10", "program": "dft", "energy_above_hull_meV_per_atom": 98, "magnetic_order": "none"}, "notes_on_the_results": {"notes": ["Every transition is moved up by 0.49 eV, which makes the least direct gap 2.17 eV, as in HSE06. The band gap in HSE06 is 1.69 eV, and without phonons nothing is absorbed between the two.", "The transition across r²SCAN+rVV10's least direct gap, at a point near k = (0.3, 0.46, −0.12), is allowed: its Kane energy 2|p|²/m is 1.32 eV, as a mean over polarisations.", "Some polarisation reaches 1 per μm at 2.17 eV, and at 2.75 eV all of them do, a spread of 0.58 eV. The first polarisation lies along a and the last along b, 90° apart.", "Up to 9 eV, the mean ε₂, smoothed by 0.1 eV, has peaks of 6.6 at 2.9 eV and 13 at 5.8 eV.", "The mean index rises by 0.3505 from 656 to 486 nm, for an Abbe number of 7.1, which doesn't count, since the crystal absorbs at or near those wavelengths.", "Sunlight (AM1.5G) offers 22.7 mA/cm² above the band gap of 1.69 eV, of which a film 500 nm thick on a mirror, with no reflection at its front, absorbs 11.1 by direct transitions. With only the radiative loss of a perfect absorber with that gap, a film's efficiency would be 14.0%. With so indirect a gap a real film also absorbs with a phonon's help, as silicon does, and could be far more efficient.", "The remaining notes are on the crystal's structure and ground state.", "The crystal lies 98 meV per atom above another structure of this formula, in space group P2/c."]}, "run_times": {"this_property": ["HSE06 single point with band energies (10 atoms, 60 k-points, bands at 9 k-points): 16 s on 16 vCPUs (AMD EPYC).", "r²SCAN+rVV10 single point with independent-particle optics (10 atoms, 72 k-points, 36-point k-mesh for the optics, 71 bands, k·p interpolation between the k-points): 31 s on 4 vCPUs (AMD EPYC).", "r²SCAN+rVV10 single point with independent-particle optics (10 atoms, 72 k-points, 1 k-point for the optics, 18 empty bands): 26 s on 4 vCPUs (AMD EPYC).", "Together these used 8.1 vCPU-minutes."]}}